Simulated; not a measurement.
{"formula": "Ti5Mn4Ga", "space_group": "P4/mmm", "property": "magnetic moments under pressure", "method": {"name": "r²SCAN, from cells of slightly less and more volume with the shape and atoms relaxed, at 0 K", "program": "dft", "known_error": "In our tests of r²SCAN on three strongly magnetic metals, the net moment's fall with pressure was within 12% of the measured one in two of them, but three times too small in YFe₂, and in 29 crystals whose d ln m/d ln V was 1 or more, another meta-GGA found no magnetic order in half, and typically differed by a factor of two in the rest."}, "notes": ["The remaining notes are on the crystal's structure and ground state.", "r²SCAN can give a metal moments that are too large, or that the real one lacks, and can choose the wrong order."], "caution": "The crystal's structure or ground state is in some doubt; see the notes after the results.", "values": {"log_moment_slope_with_log_volume": 5.2, "hydrostatic_bulk_modulus_GPa": 107}, "structure": {"cell": {"a": 3.04, "c": 15.146}, "sites": [["Ti", "1a", 0, 0, 0], ["Ti", "2g", 0, 0, 0.2037], ["Ti", "2g", 0, 0, 0.3896], ["Mn", "2h", 0.5, 0.5, 0.0989], ["Mn", "2h", 0.5, 0.5, 0.3011], ["Ga", "1d", 0.5, 0.5, 0.5]], "relaxed_in": "r²SCAN", "starting_structure": "a calculated one from the Alexandria database"}, "ground_state": {"method": "r²SCAN", "program": "dft", "energy_above_hull_meV_per_atom": 9, "magnetic_order": "ferrimagnetic", "kind_of_order_is_decided_in_this_method": false}, "notes_on_the_results": {"notes": ["With 2% less and more volume (steps of 0.02 in ln V), and the shape and atoms relaxed, in the same magnetic order, the pressure changes by +2.20 and −2.08 GPa, which is a bulk modulus of 107 GPa. Each 1% of volume changes a by 0.34% and c by 0.33%.", "The integral of the spin density's size, which is 0.95 μB per atom, changes by −10.76% when squeezed and by +10.06% when stretched, so d ln m/d ln V is 5.20. The net moment changes by −0.194 and +0.177 μB per formula unit.", "The remaining notes are on the crystal's structure and ground state.", "The magnetic order is undecided, since the lowest states are too close to rank with confidence."]}, "run_times": {"this_property": ["r²SCAN relaxation in a fixed cell, 5 runs (10 atoms, 676 k-points, spin-polarised): from 18 s (1 step) to 43 s (4 steps) on 16 vCPUs (AMD EPYC), summing to 2.8 min."]}}